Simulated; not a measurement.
{"series": "The ions of Mo(NtBu)2Hₙ, in the gas", "what_changes": "the number of H ligands, n", "about": "These values are gathered from the members' own records, and the series may have further members that aren't given here. A pair of members is compared in the methods that have both. The methods disagree on it if two put it in opposite orders, each by more than any stated margin, and it's otherwise too close to tell if one is within that margin. Signs are counted likewise. A percentage is null where the mean size is within the margin. Agreement between methods doesn't show that they're right.", "quantities": [{"quantity": "the vertical ionisation energy, in eV", "methods_and_checks": ["Single points in PySCF, in a triple-zeta basis with diffuse functions (quadruple zeta for CCSD(T)), on ωB97X-D3(BJ) structures, with a shared spin–orbit shift and, unless the value is vertical, zero-point energy. A member may never have been made. The check that follows covers only the members that are marked as within it. On 24 measured vertical ionisation energies of transition metals' compounds (d⁰ and d¹⁰ halides and oxides, metallocenes and two carbonyls), ωB97M-V is off by a mean of 0.22 eV (2.3%), which passes the limit of 5% that was set beforehand, as do its trends."], "members": [{"member": "Mo(NtBu)2", "note": "The methods disagree on the spin of Mo(NtBu)2: the singlet is lower in B2GP-PLYP-D3(BJ), by up to 0.08 eV. The relaxed Mo(NtBu)2 is taken as the triplet in every method.", "ωB97M-V": 6.41, "PBE0-D3(BJ)": 6.28, "r²SCAN-D4": 6.22, "B2GP-PLYP-D3(BJ)": 6.09}, {"member": "Mo(NtBu)2H", "ωB97M-V": 7.08, "PBE0-D3(BJ)": 6.96, "r²SCAN-D4": 6.89, "B2GP-PLYP-D3(BJ)": 6.6}, {"member": "Mo(NtBu)2H2", "note": "In the reference determinant of B2GP-PLYP-D3(BJ), Mo(NtBu)2H2⁺ at the neutral's structure is a mixture of spins (⟨S²⟩ is 1.07, against 0.75 for a pure doublet), which makes B2GP-PLYP-D3(BJ) less sure.", "ωB97M-V": 8.9, "PBE0-D3(BJ)": 8.63, "r²SCAN-D4": 8.46, "B2GP-PLYP-D3(BJ)": 9.41}], "agreement": {"margin": 0.05, "all methods": {"on_each_member's_sign": {"agree": 3, "disagree": 0}, "on_each_pair's_order": {"agree": 3, "disagree": 0}}, "PBE0-D3(BJ) against ωB97M-V": {"on_each_member's_sign": {"agree": 3, "disagree": 0}, "on_each_pair's_order": {"agree": 3, "disagree": 0}, "mean_difference": -0.173, "mean_absolute_difference_as_percent_of_the_mean_size": 2.3, "mean_absolute_difference_in_changes_between_members_as_percent_of_their_mean_size": 6.0}, "r²SCAN-D4 against ωB97M-V": {"on_each_member's_sign": {"agree": 3, "disagree": 0}, "on_each_pair's_order": {"agree": 3, "disagree": 0}, "mean_difference": -0.273, "mean_absolute_difference_as_percent_of_the_mean_size": 3.7, "mean_absolute_difference_in_changes_between_members_as_percent_of_their_mean_size": 10.0}, "B2GP-PLYP-D3(BJ) against ωB97M-V": {"on_each_member's_sign": {"agree": 3, "disagree": 0}, "on_each_pair's_order": {"agree": 3, "disagree": 0}, "mean_difference": -0.0967, "mean_absolute_difference_as_percent_of_the_mean_size": 5.9, "mean_absolute_difference_in_changes_between_members_as_percent_of_their_mean_size": 39.8}}}, {"quantity": "the adiabatic ionisation energy, in eV", "methods_and_checks": ["Single points in PySCF, in a triple-zeta basis with diffuse functions (quadruple zeta for CCSD(T)), on ωB97X-D3(BJ) structures, with a shared spin–orbit shift and, unless the value is vertical, zero-point energy. A member may never have been made. Each ion has the lowest form that any start reached. Other isomers weren't searched for, and may lie lower. The check that follows covers only the members that are marked as within it. On 23 measured adiabatic ionisation energies of transition metals' compounds (small oxides, carbonyls, Cp compounds and three monofluorides), ωB97M-V is off by a mean of 0.22 eV (2.9%), which passes the limit of 5% that was set beforehand, as do its trends."], "members": [{"member": "Mo(NtBu)2", "note": "The methods disagree on the spin of Mo(NtBu)2: the singlet is lower in B2GP-PLYP-D3(BJ), by up to 0.08 eV. The relaxed Mo(NtBu)2 is taken as the triplet in every method. In B2GP-PLYP-D3(BJ) the adiabatic ionisation energy is above the vertical one, by up to 0.33 eV in electronic energy, which a method's own lowest structures and states couldn't give. These are single points on ωB97X-D3(BJ)'s, so at least one of the two values is poor there. Its own record has more doubts.", "ωB97M-V": 6.25, "PBE0-D3(BJ)": 6.14, "r²SCAN-D4": 6.13, "B2GP-PLYP-D3(BJ)": 6.45}, {"member": "Mo(NtBu)2H", "ωB97M-V": 6.64, "PBE0-D3(BJ)": 6.49, "r²SCAN-D4": 6.48, "B2GP-PLYP-D3(BJ)": 6.18}, {"member": "Mo(NtBu)2H2", "note": "In the reference determinant of B2GP-PLYP-D3(BJ), Mo(NtBu)2H2⁺ is a mixture of spins (⟨S²⟩ is 1.05, against 0.75 for a pure doublet), which makes B2GP-PLYP-D3(BJ) less sure.", "ωB97M-V": 8.23, "PBE0-D3(BJ)": 8.0, "r²SCAN-D4": 7.91, "B2GP-PLYP-D3(BJ)": 8.69}], "agreement": {"margin": 0.05, "all methods": {"on_each_member's_sign": {"agree": 3, "disagree": 0}, "on_each_pair's_order": {"agree": 2, "disagree": 1}}, "PBE0-D3(BJ) against ωB97M-V": {"on_each_member's_sign": {"agree": 3, "disagree": 0}, "on_each_pair's_order": {"agree": 3, "disagree": 0}, "mean_difference": -0.163, "mean_absolute_difference_as_percent_of_the_mean_size": 2.3, "mean_absolute_difference_in_changes_between_members_as_percent_of_their_mean_size": 6.1}, "r²SCAN-D4 against ωB97M-V": {"on_each_member's_sign": {"agree": 3, "disagree": 0}, "on_each_pair's_order": {"agree": 3, "disagree": 0}, "mean_difference": -0.2, "mean_absolute_difference_as_percent_of_the_mean_size": 2.8, "mean_absolute_difference_in_changes_between_members_as_percent_of_their_mean_size": 10.1}, "B2GP-PLYP-D3(BJ) against ωB97M-V": {"on_each_member's_sign": {"agree": 3, "disagree": 0}, "on_each_pair's_order": {"agree": 2, "disagree": 1}, "mean_difference": 0.0667, "mean_absolute_difference_as_percent_of_the_mean_size": 5.3, "mean_absolute_difference_in_changes_between_members_as_percent_of_their_mean_size": 46.5}}}, {"quantity": "the adiabatic electron affinity, in eV", "methods_and_checks": ["Single points in PySCF, in a triple-zeta basis with diffuse functions (quadruple zeta for CCSD(T)), on ωB97X-D3(BJ) structures, with a shared spin–orbit shift and, unless the value is vertical, zero-point energy. A member may never have been made. Each ion has the lowest form that any start reached. Other isomers weren't searched for, and may lie lower. The check that follows covers only the members that are marked as within it. On 36 measured adiabatic electron affinities of transition metals' compounds (mostly oxides and carbonyls, with only two halides), ωB97M-V is off by a mean of 0.20 eV (9.8%), which passes the limit of 12% that was set beforehand, as do its trends."], "members": [{"member": "Mo(NtBu)2", "note": "The methods disagree on the spin of Mo(NtBu)2: the singlet is lower in B2GP-PLYP-D3(BJ), by up to 0.08 eV. The relaxed Mo(NtBu)2 is taken as the triplet in every method.", "ωB97M-V": 1.4, "PBE0-D3(BJ)": 1.31, "r²SCAN-D4": 1.26, "B2GP-PLYP-D3(BJ)": 1.11}, {"member": "Mo(NtBu)2H", "note": "The singlet of Mo(NtBu)2H⁻ lies too close to its triplet to be sure of its spin.", "ωB97M-V": 1.4, "PBE0-D3(BJ)": 1.28, "r²SCAN-D4": 1.22, "B2GP-PLYP-D3(BJ)": 1.01}, {"member": "Mo(NtBu)2H2", "ωB97M-V": 1.41, "PBE0-D3(BJ)": 1.26, "r²SCAN-D4": 1.22, "B2GP-PLYP-D3(BJ)": 0.97}], "agreement": {"margin": 0.05, "all methods": {"on_each_member's_sign": {"agree": 3, "disagree": 0}, "on_each_pair's_order": {"agree": 0, "disagree": 0, "too_close_to_tell": 3}}, "PBE0-D3(BJ) against ωB97M-V": {"on_each_member's_sign": {"agree": 3, "disagree": 0}, "on_each_pair's_order": {"agree": 0, "disagree": 0, "too_close_to_tell": 3}, "mean_difference": -0.12, "mean_absolute_difference_as_percent_of_the_mean_size": 8.6, "mean_absolute_difference_in_changes_between_members_as_percent_of_their_mean_size": null}, "r²SCAN-D4 against ωB97M-V": {"on_each_member's_sign": {"agree": 3, "disagree": 0}, "on_each_pair's_order": {"agree": 0, "disagree": 0, "too_close_to_tell": 3}, "mean_difference": -0.17, "mean_absolute_difference_as_percent_of_the_mean_size": 12.1, "mean_absolute_difference_in_changes_between_members_as_percent_of_their_mean_size": null}, "B2GP-PLYP-D3(BJ) against ωB97M-V": {"on_each_member's_sign": {"agree": 3, "disagree": 0}, "on_each_pair's_order": {"agree": 0, "disagree": 0, "too_close_to_tell": 3}, "mean_difference": -0.373, "mean_absolute_difference_as_percent_of_the_mean_size": 26.6, "mean_absolute_difference_in_changes_between_members_as_percent_of_their_mean_size": null}}}, {"quantity": "the peak of the total cross section for ionisation by electrons, in Å²", "methods_and_checks": ["The binary-encounter-Bethe (BEB) model, on PySCF's Hartree–Fock orbitals with its threshold moved to DFT's ionisation energy, or on G₀W₀'s levels from ωB97X-D3(BJ). Both have core potentials beyond Ne. On 1 measured peak cross section of a transition metal's compound, BEB on Hartree–Fock's levels is off by 0.30 Å² (2.0%), but that is too few to judge."], "members": [{"member": "Mo(NtBu)2", "note": "The methods disagree on the spin of Mo(NtBu)2: the singlet is lower in B2GP-PLYP-D3(BJ), by up to 0.08 eV. The relaxed Mo(NtBu)2 is taken as the triplet in every method.", "BEB on Hartree–Fock's levels": 29.7, "BEB on G₀W₀'s levels": 35.1}, {"member": "Mo(NtBu)2H", "BEB on Hartree–Fock's levels": 29.4, "BEB on G₀W₀'s levels": 34.5}, {"member": "Mo(NtBu)2H2", "BEB on Hartree–Fock's levels": 29.5, "BEB on G₀W₀'s levels": 33.9}], "agreement": {"BEB on G₀W₀'s levels against BEB on Hartree–Fock's levels": {"on_each_member's_sign": {"agree": 3, "disagree": 0}, "on_each_pair's_order": {"agree": 2, "disagree": 1}, "mean_difference": 4.97, "mean_absolute_difference_as_percent_of_the_mean_size": 16.8, "mean_absolute_difference_in_changes_between_members_as_percent_of_their_mean_size": 333.3}}}, {"quantity": "the mean static electronic polarisability, in Å³", "methods_and_checks": ["ωB97M-V without its VV10 term, in PySCF, with all electrons in x2c-TZVPPall and diffuse functions. The polarisability is the electronic part alone, from the dipole in small static fields. The check that follows covers only the members that are marked as within it. On 16 measured polarisabilities (of hydrides, halides, three metallocenes and OsO4), ωB97M-V is off by a mean of 0.31 Å³ (3.6%), which passes the limit of 6% that was set beforehand, as do its trends."], "members": [{"member": "Mo(NtBu)2", "note": "The methods disagree on the spin of Mo(NtBu)2: the singlet is lower in B2GP-PLYP-D3(BJ), by up to 0.08 eV. The relaxed Mo(NtBu)2 is taken as the triplet in every method.", "ωB97M-V": 26.3}, {"member": "Mo(NtBu)2H", "ωB97M-V": 25.2}, {"member": "Mo(NtBu)2H2", "ωB97M-V": 24.8}]}]}